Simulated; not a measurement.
{"material": "amorphous SiO₂/largely crystalline HfO₂ with an oxide layer of 75% Be and 25% Th", "family": "dipole layers between amorphous silica and largely crystalline hafnia", "design": {"dopant": "Be", "codopant": "Th", "share": 25}, "added_cations_1e14_per_cm2": {"Be": 5.44, "Th": 1.81}, "method": "Learned potentials made this structure. NEP89 quenched the two films, and PET-MAD relaxed them, and then, with every mass set to 25 u, melted the middle of the stack at 5000 K, held it at 3200 K for 4.5 ps, cooled it to 1400 K in 9 ps and then to 100 K, and relaxed it. r²SCAN at 500 eV (PAW, Γ point, dipole correction) then relaxed it for up to 12 steps, towards 0.12 eV/Å. Atoms tagged 0 stayed where the potentials put them, and those tagged 2 moved as one body. The undoped stacks' and crystalline oxides' values were calculated beforehand in the DFT code, with the same PAW files. A threshold shift is the vacuum step of a blank, which is the same stack with a layer of HfO₂, less this stack's.", "check_against_measurements": "This method missed its check: for six elements, differences between mean shifts were 0.32 V off, where 0.25 was allowed and predicting no change gives 0.44. That supports a large change's direction, and not its size. The other quantities are unchecked. No measured shift was compared for Be. No measured shift was compared for Th.", "limits": "There is no silicon channel, gate metal or fixed charge, and the layer was put at the interface by hand. The potentials have no explicit long-range electrostatics. PET-MAD's energies favour large dipoles more than r²SCAN's do, so it probably exaggerates differences between layers. The slab's free faces can set its gap. The melt's height is fixed by an assumed volume for each oxide, which the added thickness mostly repeats.", "note": "This is one small glass. Its step scatters from glass to glass by 0.6 to 1.2 V, depending on the layer, so only the mean of many is a prediction. A state's shares are as the DFT code divides it among the atoms, and another division would give other shares.", "zero_of_the_shifts": "The blank only adds HfO₂ to HfO₂, which should shift nothing, yet its vacuum step lies 0.26 ± 0.05 V from that of the stack with no layer, for an unknown cause. So the zero of these shifts is unsure by about that much, and those from the blank were mostly more negative than the measured ones. This layer's mean shift is negative from the blank and positive from the stack with no layer, so the calculation doesn't show which way it moves a threshold.", "threshold_shift_of_all_cells_V": {"mean": -0.109, "standard_error": 0.065, "cells": 127, "mean_from_the_stack_with_no_layer": 0.157}, "r2SCAN": {"vacuum_step_hafnia_less_silica_eV": -2.465, "slab_gap_eV": 3.459, "highest_filled_state_shares": {"Si": 0.04, "O": 0.95, "Hf": 0.0, "Th": 0.0, "Be": 0.02}, "lowest_empty_state_shares": {"Si": 0.0, "O": 0.4, "Hf": 0.59, "Th": 0.01, "Be": 0.0}, "threshold_shift_V": 0.443, "largest_force_left_eV_per_angstrom": 0.099, "dopants": {"Be": {"effective_coordination_number": 2.85, "oxygen_bond_angstrom": 1.539, "share_of_its_oxygens_on_Si": 0.8, "share_of_its_oxygens_on_Hf": 0.33}, "Th": {"effective_coordination_number": 4.82, "oxygen_bond_angstrom": 2.302, "share_of_its_oxygens_on_Si": 0.4, "share_of_its_oxygens_on_Hf": 0.5}}, "Si_O_Si_bridges": 36, "oxygens_on_one_Si": 24, "O_O_bonds": 0}, "structure_from_the_learned_potentials": {"cell_angstrom": [10.5, 10.5, 28.0], "elements": "Si O Si O Si O Si Si O O O Si O Si O O O Si O O O O Si O Si O O O O Si O O O O O O Si Si Si Si Si O O O O O Si O O O O O O O O O Si O O O Si Si O O O Si O Si O O Si Si O O Hf Hf O O Hf O Hf O O O O Hf Hf O Hf O Hf O O Hf O O O O O Hf O Hf O O O O Hf O O O O Hf O O Hf O O Hf Hf O O Hf O Hf Hf O Hf O O O Hf O O O Hf O O O O O O Hf Hf O O Th O O Be O Be O Be O O Be Be O O Th O Be", "tags": "010100001111110111111101100110010010111010000111100000100001010011010010121221122121122112221112211121211111221211112211122212121221221222121222111111111111111111", "positions_angstrom": [[3.743, 9.258, 7.19], [7.074, 5.183, 10.406], [0.996, 9.025, 6.348], [5.572, 3.406, 10.662], [5.669, 6.847, 7.356], [3.729, 0.395, 7.403], [1.188, 6.043, 6.029], [9.689, 3.949, 5.797], [0.262, 6.447, 12.142], [3.816, 1.386, 10.926], [8.782, 9.404, 12.563], [8.696, 1.52, 9.247], [1.378, 7.781, 10.27], [1.727, 4.215, 10.542], [6.398, 7.084, 8.781], [6.159, 3.926, 17.124], [2.172, 4.024, 14.088], [10.059, 10.24, 16.007], [0.366, 4.548, 9.757], [8.861, 0.574, 10.564], [6.705, 1.529, 19.075], [1.262, 3.181, 11.722], [3.985, 4.706, 6.15], [6.501, 8.154, 12.901], [0.959, 3.371, 13.267], [5.349, 4.508, 5.224], [6.988, 3.467, 7.058], [8.546, 1.579, 13.09], [4.472, 9.383, 13.263], [10.188, 5.199, 8.463], [9.614, 4.097, 7.424], [3.87, 1.01, 14.684], [8.946, 6.193, 8.747], [3.477, 3.138, 6.388], [2.422, 5.538, 11.13], [4.702, 2.614, 8.47], [6.49, 4.63, 15.629], [10.059, 6.02, 13.514], [4.246, 2.623, 10.026], [4.295, 1.884, 7.086], [8.174, 0.37, 12.039], [2.595, 9.152, 6.04], [4.532, 5.652, 7.4], [8.241, 4.316, 5.092], [0.747, 9.041, 7.959], [2.901, 3.514, 9.75], [1.712, 6.92, 11.582], [8.06, 7.55, 10.842], [10.079, 4.318, 13.527], [8.18, 1.117, 6.054], [0.695, 7.567, 5.681], [9.844, 1.242, 8.063], [0.072, 10.287, 5.86], [0.232, 5.026, 5.211], [1.808, 10.323, 10.136], [2.716, 5.594, 5.625], [6.854, 4.629, 5.906], [5.634, 1.477, 6.273], [7.288, 1.22, 8.464], [6.582, 0.207, 12.017], [9.772, 1.103, 6.412], [8.045, 7.956, 12.413], [5.046, 8.304, 6.853], [3.22, 8.6, 8.583], [8.009, 4.381, 15.17], [7.649, 6.523, 9.671], [6.85, 6.189, 6.416], [1.762, 8.998, 9.262], [0.929, 5.877, 7.64], [10.278, 2.436, 5.613], [3.287, 10.19, 13.97], [7.044, 1.832, 6.968], [1.66, 1.94, 18.546], [3.021, 3.113, 20.895], [5.107, 2.153, 15.646], [1.772, 6.605, 22.482], [5.876, 4.86, 22.906], [8.659, 9.503, 16.417], [1.31, 0.004, 18.898], [0.626, 4.856, 22.908], [1.773, 3.108, 22.482], [7.229, 1.794, 15.528], [8.27, 3.107, 20.896], [7.163, 9.607, 18.391], [4.765, 4.558, 19.232], [9.684, 8.356, 21.378], [7.022, 3.108, 22.482], [5.128, 5.683, 12.28], [10.396, 3.102, 18.268], [0.628, 8.356, 22.902], [4.435, 8.36, 21.377], [5.55, 10.109, 21.092], [4.256, 1.487, 19.318], [2.077, 4.431, 16.012], [1.872, 4.673, 18.262], [0.628, 1.358, 22.905], [8.27, 6.611, 20.895], [9.985, 1.136, 19.14], [0.463, 1.979, 13.938], [3.284, 3.16, 18.756], [3.069, 4.861, 22.854], [0.703, 6.498, 18.872], [0.298, 6.604, 21.092], [8.624, 6.768, 13.398], [5.482, 3.81, 14.636], [2.145, 7.489, 17.93], [5.145, 10.183, 18.651], [4.847, 8.686, 16.825], [0.3, 3.108, 21.092], [3.019, 10.107, 20.894], [3.518, 3.159, 16.697], [9.685, 4.856, 21.379], [8.418, 2.915, 17.918], [10.011, 8.256, 19.314], [7.707, 0.898, 17.352], [3.088, 10.187, 17.901], [8.32, 1.361, 22.853], [1.771, 10.106, 22.479], [8.452, 8.1, 17.978], [10.202, 6.994, 17.195], [2.769, 9.195, 15.247], [9.685, 1.358, 21.378], [5.877, 1.358, 22.907], [7.021, 6.609, 22.481], [6.829, 3.412, 19.054], [3.07, 8.358, 22.852], [1.362, 7.72, 16.046], [3.069, 1.36, 22.847], [4.653, 8.348, 19.342], [8.316, 4.859, 22.85], [4.435, 4.859, 21.378], [2.898, 6.295, 15.827], [8.32, 8.358, 22.854], [8.269, 10.11, 20.896], [8.932, 2.636, 14.723], [5.549, 3.108, 21.093], [3.02, 6.608, 20.895], [5.878, 8.361, 22.905], [0.269, 3.646, 16.365], [0.296, 10.107, 21.092], [2.626, 7.512, 12.759], [4.437, 1.358, 21.376], [7.023, 10.108, 22.483], [5.549, 6.61, 21.091], [7.095, 6.735, 18.098], [4.892, 6.724, 17.814], [5.638, 0.728, 16.974], [9.945, 4.845, 19.252], [2.614, 0.503, 11.19], [0.636, 9.71, 17.128], [5.73, 4.87, 11.206], [5.879, 6.142, 15.65], [7.123, 3.64, 10.079], [2.14, 0.142, 12.887], [8.437, 3.008, 9.807], [3.558, 9.46, 16.625], [0.811, 0.48, 13.654], [0.213, 9.905, 14.603], [9.623, 1.284, 16.253], [4.555, 6.954, 13.768], [0.451, 6.477, 14.776], [5.862, 9.572, 12.628]]}, "structure_after_r2SCAN": {"cell_angstrom": [10.5, 10.5, 28.0], "elements": "Si O Si O Si O Si Si O O O Si O Si O O O Si O O O O Si O Si O O O O Si O O O O O O Si Si Si Si Si O O O O O Si O O O O O O O O O Si O O O Si Si O O O Si O Si O O Si Si O O Hf Hf O O Hf O Hf O O O O Hf Hf O Hf O Hf O O Hf O O O O O Hf O Hf O O O O Hf O O O O Hf O O Hf O O Hf Hf O O Hf O Hf Hf O Hf O O O Hf O O O Hf O O O O O O Hf Hf O O Th O O Be O Be O Be O O Be Be O O Th O Be", "tags": "010100001111110111111101100110010010111010000111100000100001010011010010121221122121122112221112211121211111221211112211122212121221221222121222111111111111111111", "positions_angstrom": [[3.743, 9.258, 7.19], [7.152, 5.215, 10.427], [0.996, 9.025, 6.348], [5.63, 3.456, 10.649], [5.669, 6.847, 7.356], [3.729, 0.395, 7.403], [1.188, 6.043, 6.029], [9.689, 3.949, 5.797], [0.014, 6.736, 12.096], [3.732, 1.535, 10.896], [8.687, 9.514, 12.566], [8.7, 1.53, 9.229], [1.371, 7.829, 10.239], [1.752, 4.317, 10.566], [6.398, 7.084, 8.781], [5.971, 4.35, 16.862], [2.07, 4.15, 13.938], [9.831, 10.544, 15.826], [0.397, 4.595, 9.76], [8.87, 0.575, 10.531], [6.481, 1.981, 18.808], [1.282, 3.144, 11.613], [3.985, 4.706, 6.15], [6.392, 8.296, 12.78], [0.888, 3.441, 13.124], [5.349, 4.508, 5.224], [6.988, 3.467, 7.058], [8.48, 1.717, 12.966], [4.349, 9.56, 13.084], [10.188, 5.199, 8.463], [9.614, 4.097, 7.424], [3.826, 1.355, 14.332], [8.946, 6.193, 8.747], [3.477, 3.138, 6.388], [2.198, 5.618, 11.4], [4.702, 2.614, 8.47], [6.388, 5.056, 15.396], [9.9, 6.126, 13.44], [4.27, 2.741, 10.018], [4.295, 1.884, 7.086], [8.11, 0.467, 11.973], [2.595, 9.152, 6.04], [4.532, 5.652, 7.4], [8.241, 4.316, 5.092], [0.747, 9.041, 7.959], [3.058, 3.829, 9.81], [1.526, 7.075, 11.63], [8.035, 7.631, 10.816], [9.993, 4.435, 13.283], [8.18, 1.117, 6.054], [0.695, 7.567, 5.681], [9.844, 1.242, 8.063], [0.072, 10.287, 5.86], [0.232, 5.026, 5.211], [1.796, 10.392, 10.048], [2.716, 5.594, 5.625], [6.854, 4.629, 5.906], [5.634, 1.477, 6.273], [7.288, 1.22, 8.464], [6.519, 0.328, 11.894], [9.772, 1.103, 6.412], [7.953, 8.076, 12.371], [5.046, 8.304, 6.853], [3.22, 8.6, 8.583], [7.901, 4.735, 14.946], [7.664, 6.564, 9.663], [6.85, 6.189, 6.416], [1.767, 9.036, 9.235], [0.929, 5.877, 7.64], [10.278, 2.436, 5.613], [3.225, 10.477, 13.752], [7.044, 1.832, 6.968], [1.451, 2.437, 18.238], [2.778, 3.63, 20.613], [4.886, 2.63, 15.344], [1.53, 7.121, 22.2], [5.633, 5.376, 22.623], [8.386, 9.865, 16.128], [1.12, 0.532, 18.663], [0.383, 5.372, 22.626], [1.53, 3.624, 22.2], [7.004, 2.23, 15.249], [8.028, 3.623, 20.614], [6.936, 10.063, 18.122], [4.507, 5.078, 18.942], [9.442, 8.872, 21.095], [6.78, 3.624, 22.2], [4.966, 5.933, 11.86], [10.183, 3.588, 18.02], [0.385, 8.872, 22.62], [4.192, 8.876, 21.095], [5.307, 10.625, 20.81], [4.03, 2.004, 19.04], [1.762, 4.906, 15.723], [1.57, 5.116, 17.924], [0.385, 1.874, 22.622], [8.027, 7.127, 20.613], [9.79, 1.671, 18.932], [0.358, 2.098, 13.844], [3.069, 3.652, 18.429], [2.826, 5.377, 22.572], [0.428, 7.005, 18.541], [0.056, 7.12, 20.81], [8.481, 6.914, 13.424], [5.336, 4.323, 14.362], [1.927, 7.921, 17.572], [4.929, 10.668, 18.393], [4.667, 9.195, 16.625], [0.058, 3.624, 20.809], [2.776, 10.623, 20.612], [3.312, 3.641, 16.405], [9.442, 5.372, 21.096], [8.212, 3.338, 17.65], [9.709, 8.686, 19.037], [7.457, 1.331, 17.066], [2.869, 10.667, 17.677], [8.077, 1.877, 22.571], [1.529, 10.622, 22.197], [8.172, 8.521, 17.702], [9.981, 7.512, 16.851], [2.614, 9.641, 15.078], [9.443, 1.874, 21.096], [5.634, 1.874, 22.625], [6.778, 7.125, 22.198], [6.634, 3.86, 18.773], [2.827, 8.874, 22.57], [1.224, 8.117, 15.676], [2.826, 1.876, 22.565], [4.41, 8.836, 19.084], [8.074, 5.375, 22.568], [4.192, 5.375, 21.096], [2.808, 6.7, 15.557], [8.078, 8.875, 22.572], [8.026, 10.626, 20.614], [8.795, 2.937, 14.514], [5.306, 3.624, 20.811], [2.777, 7.124, 20.613], [5.635, 8.877, 22.622], [0.013, 3.945, 16.075], [0.054, 10.623, 20.81], [2.339, 7.742, 12.849], [4.194, 1.874, 21.094], [6.78, 10.624, 22.201], [5.306, 7.126, 20.808], [6.852, 7.144, 17.884], [4.649, 7.194, 17.533], [5.385, 1.247, 16.719], [9.695, 5.365, 18.962], [2.505, 0.669, 11.094], [0.381, 10.172, 17.011], [5.725, 4.972, 11.054], [5.799, 6.581, 15.433], [7.186, 3.669, 10.126], [2.003, 0.329, 12.722], [8.473, 3.014, 9.806], [3.357, 9.926, 16.429], [0.691, 0.605, 13.532], [0.095, 10.012, 14.513], [9.383, 1.594, 16.005], [4.442, 7.057, 13.48], [0.394, 6.441, 14.704], [5.766, 9.711, 12.503]]}, "run_times": ["melt and quench of 2 cells with the learned potential PET-MAD, 64 runs (162 atoms): 2,350 to 7,315 s each on 4 vCPUs (AMD EPYC, Intel Xeon).", "r²SCAN relaxation, 128 runs (162 atoms): 141 to 1,270 s each on 16 vCPUs (AMD EPYC, Intel Xeon).", "HSE06 single point, 4 runs (162 atoms): 645 to 1,052 s each on 16 vCPUs (AMD EPYC, Intel Xeon)."]}